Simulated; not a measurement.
{"formula": "CaBi6V4O20", "space_group": "P-1", "property": "point defect", "of": {"defect": "O vacancy", "site": ["O", "2i", 0.0611, 0.8052, 0.4214]}, "method": {"name": "DD-RSH-CAM supercell at one k-point, with the atoms held where r²SCAN left them after a search in PBEsol, and corrected for its size", "program": "Our DFT code for the hybrid's energies, with VASP 6.6.1 for the search and the defect's orbitals, our DFT code for the band gap and the permittivities, and pydefect 0.10.1 for the correction", "known_error": "Seven anion vacancies' levels were 0.2 eV from measured ones on average. Those checks against measurement, and any on this hybrid's levels in the notes, took its energies from VASP, and weren't repeated with our DFT code's, which are used here."}, "notes": ["The remaining notes are on the crystal's structure and ground state.", "With spin–orbit coupling a gap in r²SCAN is usually too narrow, so it needn't be nearer the real one than the gap without."], "caution": "Some of these results are doubtful; see the notes after them.", "structure": {"cell": {"a": 7.069, "b": 7.882, "c": 9.441, "alpha": 106.35, "beta": 94.35, "gamma": 112.91}, "sites": [["Ca", "1a", 0, 0, 0], ["Bi", "2i", 0.1975, 0.7113, 0.6714], ["Bi", "2i", 0.3491, 0.1334, 0.5214], ["Bi", "2i", 0.4205, 0.7896, 0.0699], ["V", "2i", 0.0553, 0.2704, 0.7635], ["V", "2i", 0.3363, 0.3845, 0.2543], ["O", "2i", 0.0611, 0.8052, 0.4214], ["O", "2i", 0.0961, 0.2243, 0.2652], ["O", "2i", 0.1181, 0.8355, 0.1341], ["O", "2i", 0.1653, 0.5232, 0.8351], ["O", "2i", 0.2462, 0.1882, 0.7595], ["O", "2i", 0.3366, 0.9094, 0.8939], ["O", "2i", 0.3449, 0.2925, 0.0697], ["O", "2i", 0.3565, 0.6188, 0.3082], ["O", "2i", 0.4488, 0.9651, 0.6286], ["O", "2i", 0.4675, 0.6226, 0.6332]], "relaxed_in": "r²SCAN", "starting_structure": "a calculated one from the Materials Cloud three-dimensional crystals database, as copied in the data set Massive Atomic Diversity"}, "values": {"host_band_gap_eV": 4.95, "stable_charges": [2, 1, 0], "further_charges_may_be_stable": true, "transition_levels": [{"charges": "+2/+1", "above_valence_band_eV": 3.25, "below_conduction_band_eV": 1.7}, {"charges": "+1/0", "above_valence_band_eV": 4.22, "below_conduction_band_eV": 0.73}]}, "ground_state": {"method": "r²SCAN", "program": "our DFT code", "energy_above_hull_meV_per_atom": 0, "magnetic_order": "none"}, "notes_on_the_results": {"notes": ["Charges from +2 to 0 were calculated, in a supercell of 93 atoms whose images lie 10.5 Å apart. There, at one mean-value k-point, away from Γ, VASP relaxed eight defect structures with PBEsol, and then, with r²SCAN, the best at each charge that the defect held. A relaxation stops, often at its first step in the second functional, once it is predicted to gain under 4 meV more in the first or 8 meV in the second, and that gain is counted. One that runs out of steps may have up to 50 meV left. The size correction (after Kumagai and Oba) uses a static permittivity of 23 to 79 by axis. Of three sites it is on the one that is lowest at a charge of +2, by 0.09 and 2.70 eV in PBEsol. Its other charges were started only there, and on another site its levels may differ. Of the ten sites that O has, only three were calculated.", "VASP then ran DD-RSH-CAM on three of the defect's structures and on the perfect cell, with the atoms held. Those are the states that were stable in r²SCAN or might become so, and the hybrid hasn't tested any other charge. The valence-band top is the perfect cell's highest level, moved by r²SCAN's step from its k-point to the true top, and the gap of 5.0 eV is DD-RSH-CAM's by our DFT code. These values leave out spin–orbit coupling, which narrows the ground state's gap by 0.16 eV. DD-RSH-CAM's share of exact exchange falls from 100% at short range to 20% at long range, which is the inverse of the crystal's electronic permittivity, and is half way between at 0.4 Å. Where a band edge is made of d levels whose shell isn't full, DD-RSH-CAM's gap can be far too wide: by 1 to 3 eV in the monoxides from MnO to NiO (Liu et al., 2020, J. Phys.: Condens. Matter 32, 015502). In our tests it is 0.7 eV too wide in TiO₂, whose shell is empty, and in LiCoO₂, whose cobalt has no moment, it is 6.5 eV where HSE06 gives 4.2. Our DFT code then ran each of VASP's DD-RSH-CAM supercells again, with its own PAW files, starting from VASP's spins, and sought no other spin. The hybrid's energies and forces, the potentials for its size corrections and the perfect cell's levels are all our DFT code's. VASP's runs give only the shapes and heights of the defect's orbitals, which decide whether a state counts, and the atoms' shares of the spin.", "As the Fermi level rises through the gap, the defect's charge goes from +2 to +1, then 0. (+2/+1) lies 3.25 eV above the valence-band top and 1.70 eV below the conduction-band bottom. (+1/0) lies 4.22 eV above the valence-band top and 0.73 eV below the conduction-band bottom. No negative state was found to be stable in the gap.", "Counting from the valence-band top, the study from r²SCAN's energies, in HSE06's gap of 4.0 eV, has (+2/+1) at 3.08 eV; (+1/0) at 3.34 eV. That puts (+2/+1) 0.90 eV and (+1/0) 0.64 eV below HSE06's conduction-band bottom.", "At a charge of +2, one O atom nearby moves 2.6 Å, into the empty site (so that the vacancy is then on that atom's site), and then has 1 V at 1.71 Å. At a charge of +1, with one unpaired electron and 92% of the atoms' spin on one V, one O atom nearby moves 2.7 Å, into the empty site (so that the vacancy is then on that atom's site), and then has 1 V at 1.73 Å. At a charge of 0, its nearest V (at first 1.70 Å away) moves about 0.05 Å inwards.", "At a charge of +1, DD-RSH-CAM leaves a force of 4.6 eV/Å, net of any in the perfect cell, on an atom, so that state might gain up to some tenths of an eV by relaxing.", "No run was made at a negative charge, since the search stops where PBEsol shows no level of the defect's own for more electrons, so such a state isn't ruled out.", "At a charge of +2 and +1 the vacancy has moved from the site that is named to a neighbouring one, which may be of another kind. Only the nearest neighbours are listed, so longer bonds may be left out.", "The remaining notes are on the crystal's structure and ground state.", "The ground state's band edges weren't searched for again with spin–orbit coupling, so its gap with that may be too wide.", "Without spin–orbit coupling, a wide gap in r²SCAN of an oxide of Bi is typically within about 10% of the measured edge of absorption."]}, "run_times": {"this_property": ["Our DFT code, r²SCAN DFPT permittivity and Born charges with their ground state (31 atoms, 24 k-points, further k-points of its own for the field's response): 36 s on 16 vCPUs (AMD EPYC).", "Our DFT code, RPA@r²SCAN dielectric matrix at one q-point with its ground state (31 atoms, 2 k-points, 1,896 empty bands, 150 eV screening cutoff): 88 s on 16 vCPUs (AMD EPYC).", "Our DFT code, DD-RSH-CAM single point (31 atoms, 18 k-points): 4.6 min on 16 vCPUs (AMD EPYC).", "Our DFT code, DD-RSH-CAM's screened stand-in single point with band energies (31 atoms, 18 k-points, bands at 4 k-points): 5.8 min on 16 vCPUs (AMD EPYC).", "Our DFT code, r²SCAN single point (31 atoms, 24 k-points): 11 s on 16 vCPUs (AMD EPYC).", "Our DFT code, HSE06 single point with band energies (31 atoms, 18 k-points, bands at 4 k-points): 3.7 min on 16 vCPUs (AMD EPYC).", "Our DFT code, r²SCAN single point with band energies (31 atoms, 48 k-points, bands at 4 k-points): 14 s on 16 vCPUs (AMD EPYC).", "Our DFT code, r²SCAN DFPT Γ-point phonons, permittivity and Born charges with their ground state (31 atoms, 24 k-points, further k-points of its own for the field's response): 2.0 min on 16 vCPUs (AMD EPYC).", "Our DFT code, r²SCAN DFPT Γ-point phonons with their ground state (31 atoms, 100 k-points): 6.3 min on 16 vCPUs (AMD EPYC).", "pydefect, finite-size charge corrections, 12 runs: 2 to 4 s each on 4 vCPUs, summing to 32 s.", "Our DFT code, DD-RSH-CAM single point of a supercell, 4 runs (1 k-point): from 5.0 min (93 atoms) to 30 min (92 atoms, spin-polarised) on 4 vCPUs (Intel Xeon), summing to 57 min.", "Its runs, timed or not, include those on the perfect crystal, and the semilocal search for the defect's structures."]}}